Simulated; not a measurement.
{"formula": "La2Au3Sn6", "space_group": "I4mm", "property": "electric field gradients and quadrupole couplings", "method": {"name": "r²SCAN", "program": "dft", "known_error": "These runs use's own PAW data, which differ from the ground state's."}, "notes": ["The gradients are for atoms at rest. Vzz is the tensor's principal value of largest size. A coupling is the size of eQVzz/h, for the isotope's tabulated quadrupole moment Q (Stone, IAEA, INDC(NDS)-0833, 2021). A site's number counts its element's sites in the structure's order.", "Spin–orbit coupling is left out, which can move the gradients at and beside Au and Sn. In our tests it moved some heavy elements' by next to nothing, and Bi's in Bi₂Se₃ by over half."], "values": {"sites": {"La1": {"Vzz_1e21_V_per_m2": 2.06, "asymmetry": 0.0, "isotope": "139La", "quadrupole_coupling_size_MHz": 10.2, "highest_NQR_line_MHz": 2.2}, "La2": {"Vzz_1e21_V_per_m2": null}, "Au1": {"Vzz_1e21_V_per_m2": -5.7, "asymmetry": 0.0, "Vzz_axis": "along c (towards a neighbouring Sn)", "isotope": "197Au", "quadrupole_coupling_size_MHz": 75.4, "highest_NQR_line_MHz": 37.7}, "Au2": {"Vzz_1e21_V_per_m2": -10.1, "asymmetry": 0.03, "Vzz_axis": "along c", "isotope": "197Au", "quadrupole_coupling_size_MHz": 133, "highest_NQR_line_MHz": 66.5}, "Sn1": {"Vzz_1e21_V_per_m2": null}, "Sn2": {"Vzz_1e21_V_per_m2": 9.81, "asymmetry": 0.0}, "Sn3": {"Vzz_1e21_V_per_m2": -12.9, "asymmetry": 0.36}, "Sn4": {"Vzz_1e21_V_per_m2": 8.87, "asymmetry": 0.46}}}, "structure": {"cell": {"a": 4.586, "c": 27.178}, "sites": [["La", "2a", 0, 0, 0], ["La", "2a", 0, 0, 0.3076], ["Au", "2a", 0, 0, 0.5513], ["Au", "4b", 0, 0.5, 0.4001], ["Sn", "2a", 0, 0, 0.4547], ["Sn", "2a", 0, 0, 0.8386], ["Sn", "4b", 0, 0.5, 0.1086], ["Sn", "4b", 0, 0.5, 0.2148]], "relaxed_in": "r²SCAN", "starting_structure": "a calculated one, made by putting other elements into a structure from the Materials Project or the Crystallography Open Database and relaxing it with the learned potential PET-OMat"}, "ground_state": {"method": "r²SCAN", "program": "dft", "energy_above_hull_meV_per_atom": 40, "magnetic_order": "none"}, "notes_on_the_results": {"notes": ["In 10²¹ V/m², Vzz comes out as +0.13 (asymmetry 0.00) at La2 and +0.25 (asymmetry 0.00) at Sn1. That isn't given as a value, since it changes much with the k-points.", "By Löwdin's projections in the DFT code, Au1's d orbitals hold 9.59 electrons, and dxy + dx²−y² − (dxz + dyz)/2 − dz² is 0.00, with z along the axis of Vzz; Au2's d orbitals hold 9.64 electrons, and dxy + dx²−y² − (dxz + dyz)/2 − dz² is +0.04, with z along the axis of Vzz. These counts move charge from anions to cations, so they compare only between sites with like neighbours, and to about 0.03 electron. A positive imbalance makes Vzz more positive, but uneven p orbitals, which aren't counted, often outweigh it.", "The gradient at Au1 and Au2 is less sure than the known error says. Those of linear gold(I) were 11 to 38% too small, and those of square-planar gold(III) up to 1.9 mm/s off, most of all where the measured one is near zero.", "At La1, Sn2, Sn3 and Sn4, a coarser mesh of k-points may change the gradient by up to a quarter, or by 0.04 × 10²¹ V/m² where it is small.", "The remaining notes are on the crystal's structure and ground state.", "The crystal lies 40 meV per atom above another structure of this formula, one built by analogy with a form of La₂Zn₃Ge₆, in space group Cmcm."]}, "run_times": {"this_property": ["r²SCAN single point with electric field gradients (11 atoms, 675 k-points): 2.7 min on 4 vCPUs (Intel Xeon).", "r²SCAN single point with electric field gradients on a coarser k-mesh as a check (11 atoms, 324 k-points): 62 s on 4 vCPUs (Intel Xeon).", "r²SCAN single point (11 atoms, 324 k-points): 41 s on 4 vCPUs (AMD EPYC).", "Together these used 18 vCPU-minutes."]}}